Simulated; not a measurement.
{"formula": "Ca2Pd4Sn3Sb", "space_group": "P-4m2", "property": "plasma frequency and Fermi velocity", "method": {"name": "r²SCAN", "program": "The DFT code and BoltzTraP2 26.3.1", "known_error": "In our tests on 28 metals, its plasma frequencies missed the measured ones by 13% in the median and were mostly too high, most of all in the magnets Fe and FeSn, at 1.7 and 2.6 times the measured."}, "notes": ["BoltzTraP2 interpolated the bands from 228 irreducible k-points. The sums over the Fermi surface are at 300 K, without spin–orbit coupling. The plasma frequency is Drude's, unscreened. All electrons are taken to have one mean free path λ, which isn't calculated. Correlations that make electrons heavier are left out."], "structure": {"cell": {"a": 4.581, "c": 10.731}, "sites": [["Ca", "2g", 0, 0.5, 0.2427], ["Pd", "1a", 0, 0, 0], ["Pd", "1b", 0.5, 0.5, 0], ["Pd", "2g", 0, 0.5, 0.6334], ["Sn", "1c", 0.5, 0.5, 0.5], ["Sn", "2g", 0, 0.5, 0.8764], ["Sb", "1d", 0, 0, 0.5]], "relaxed_in": "r²SCAN", "starting_structure": "a calculated one from the Alexandria database"}, "values": {"plasma_frequency_eV": 4.66, "rms_fermi_velocity_1e5_m_per_s": 6.68, "resistivity_times_mean_free_path_1e-16_ohm_m2": 16.1, "lowest_plasma_frequency_eV": 2.68, "highest_plasma_frequency_eV": 5.39, "resistivity_times_mean_free_path_along_best_axis_1e-16_ohm_m2": 11.9, "resistivity_times_mean_free_path_along_worst_axis_1e-16_ohm_m2": 52.7}, "ground_state": {"method": "r²SCAN", "program": "dft", "energy_above_hull_meV_per_atom": 65, "magnetic_order": "none"}, "notes_on_the_results": {"notes": ["The plasma frequency is 5.39 eV in the ab plane and 2.68 along c, with a root mean square of 4.66. On their own k-mesh, these sums have 0.42 states per eV and atom at the Fermi level.", "The resistivity times λ is 11.9 × 10⁻¹⁶ Ω m² in the ab plane and 52.7 along c, with a harmonic mean of 16.1."]}, "run_times": {"this_property": ["r²SCAN single point with band energies (10 atoms, 196 k-points, bands at 40 k-points): 31 s on 4 vCPUs (Intel Xeon).", "r²SCAN single point with band energies, 4 runs (10 atoms, 196 k-points): from 8 s (bands at 105 k-points) to 38 s (bands at 320 k-points) on 16 vCPUs, summing to 79 s.", "BoltzTraP2, band interpolation and Boltzmann transport, 3 runs (10 atoms, 7 bands): from 7 s (40 irreducible k-points) to 9 s (228 irreducible k-points) on 4 vCPUs (Intel Xeon), summing to 23 s.", "Together these used 25 vCPU-minutes."]}}